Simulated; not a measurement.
{"formula": "Rb3TiF7", "space_group": "P4/mbm", "property": "effective masses", "method": {"name": "r²SCAN without spin–orbit coupling or phonons, as the bare bands' conductivity masses, averaged over each edge's carriers at 300 K", "program": "The DFT code and BoltzTraP2 26.3.1"}, "notes": ["A carrier's mass is the harmonic mean over directions.", "The distance to the next band is the least at one k-point, among the states within 0.1 eV of the edge.", "A density-of-states mass gives the effective density of states at 300 K, and can lie under the conductivity mass where a band isn't parabolic.", "Values are capped at 50 mₑ. A heavier mass is only rough, and the interpolation's noise can make it far too light.", "The remaining notes are on the crystal's structure and ground state.", "The gap of a halide in r²SCAN is typically 25 to 35% too narrow, by our tests."], "caution": "Some of these results are doubtful; see the notes after them.", "values": {"electron_mass_mₑ": "over 50", "electron_masses_by_direction_mₑ": {"in the ab plane": "over 50", "along c": 33}, "electron_density_of_states_mass_mₑ": 42, "effective_density_of_conduction_states_at_300_K_per_cm3": 6.9e+21, "conduction_bottom_at": "Γ", "distance_to_the_next_conduction_band_eV": 0.0, "hole_mass_mₑ": 5.8, "hole_masses_by_direction_mₑ": {"in the ab plane": 4.3, "along c": 17}, "hole_density_of_states_mass_mₑ": 22, "effective_density_of_valence_states_at_300_K_per_cm3": 2.5e+21, "valence_top_at": "Γ", "distance_to_the_next_valence_band_eV": 0.0}, "structure": {"cell": {"a": 8.075, "c": 5.949}, "sites": [["Rb", "2a", 0, 0, 0], ["Rb", "4h", 0.1898, 0.6898, 0.5], ["Ti", "2d", 0, 0.5, 0], ["F", "2b", 0, 0, 0.5], ["F", "4g", 0.1636, 0.6636, 0], ["F", "8k", 0.3863, 0.8863, 0.2263]], "relaxed_in": "r²SCAN", "starting_structure": "a measured one from the Crystallography Open Database"}, "ground_state": {"method": "r²SCAN", "program": "dft", "energy_above_hull_meV_per_atom": 7, "magnetic_order": "none"}, "notes_on_the_results": {"notes": ["Electrons, whose edge lies at Γ: 290 mₑ in the ab plane and 33.4 along c, with a harmonic mean of 81. Their density-of-states mass, with all bands and valleys, is 42.4 mₑ. At the edge's own wavevector, the next band lies 0.02 eV higher. Among the states within 0.1 eV of the edge, that vertical distance falls to zero.", "Two bands meet at the valence top."], "on_the_method": {"known_error": "We have no test on bands as narrow as its electrons' and holes', whose masses depend strongly on the functional, and whose real carriers often hop as small polarons."}}, "run_times": {"this_property": ["r²SCAN single point with band energies, 5 runs (22 atoms, 24 k-points): from 8 s (bands at 24 k-points) to 35 s (bands at 320 k-points) on 16 vCPUs (AMD EPYC), summing to 1.8 min.", "BoltzTraP2, band interpolation and Boltzmann transport (22 atoms, 12 bands, 419 irreducible k-points): 10 s on 4 vCPUs (AMD EPYC).", "Together these used 29 vCPU-minutes."]}}